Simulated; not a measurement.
{"formula": "AgAlS2", "space_group": "I-42d", "property": "point defect", "of": {"defect": "Cr on Al's site"}, "method": {"name": "r²SCAN supercell at one k-point, searched from several starting structures in PBEsol, corrected for its size, and set against HSE06's band edges", "program": "VASP 6.6.1, with our DFT code for the band edges and the permittivity, and pydefect 0.10.1 for the correction", "known_error": "Twenty-nine levels of Ti to Cu, nearly all in tetrahedral semiconductors, were 0.2 eV from measured ones on average, but both in gaps of over 3.5 eV were 0.8 too high; formation energies were 0.5 eV off for Schottky and Frenkel pairs, nearly all in halides, and a like calculation of neutral oxygen vacancies was 0.8 eV off."}, "notes": ["Charges from +3 to −3 were calculated, in a supercell of 48 atoms whose images lie 10.4 Å apart. There, at one mean-value k-point, away from Γ, VASP relaxed 35 defect structures with PBEsol, and then, with r²SCAN, the best at each charge that the defect held. A relaxation stops, often at its first step in the second functional, once it is predicted to gain under 4 meV more in the first or 8 meV in the second, and that gain is counted. One that runs out of steps may have up to 50 meV left. The size correction (after Kumagai and Oba) uses a static permittivity of 7.5 to 7.7 by axis.", "Where Cr has a partly filled d or f shell, its levels are less sure, since r²SCAN misplaces such a shell.", "The remaining notes are on the crystal's structure and ground state.", "r²SCAN puts Cu's and Ag's filled d levels too high, so such a compound's gap is typically 0.6 to 1.1 eV too narrow, and can close."], "caution": "Some of these results are doubtful; see the notes after them.", "structure": {"cell": {"a": 5.732, "c": 10.34}, "sites": [["Ag", "4a", 0, 0, 0], ["Al", "4b", 0, 0, 0.5], ["S", "8d", 0.2953, 0.25, 0.125]], "relaxed_in": "r²SCAN", "starting_structure": "a measured one from the Crystallography Open Database"}, "values": {"host_band_gap_eV": 3.15, "stable_charges": [1, 0, -1], "transition_levels": [{"charges": "+1/0", "above_valence_band_eV": 1.05, "below_conduction_band_eV": 2.11}, {"charges": "0/-1", "above_valence_band_eV": 2.08, "below_conduction_band_eV": 1.07}], "formation_energy_with_fermi_level_at_valence_band_top_eV": {"+3": 1.06, "+1": 0.21, "0": 1.26, "-1": 3.34, "-2": 6.72}, "formation_energy_with_fermi_level_in_mid_gap_eV": 1.26, "growth_for_these_energies": {"favours_the_defect": "most", "chemical_potentials_from_elements_at_0_K_eV": {"Cr": -1.81, "Al": -2.48}, "in_equilibrium_with": ["solid AgCrS₂ (structure by analogy)"]}, "unpaired_electrons": {"+1": 2, "0": 3, "-1": 4}, "capture_of_a_carrier": {"charge_before": -1, "captures": "hole", "zero_phonon_line_eV": 2.08, "relaxation_energy_eV": 0.33, "mean_phonon_energy_meV": 38, "huang_rhys_factor": 8.6, "classical_barrier_to_nonradiative_capture_eV": 2.32, "emission_peak_if_radiative_eV": 1.75, "emission_width_at_300_K_eV": 0.33}}, "ground_state": {"method": "r²SCAN", "program": "our DFT code", "energy_above_hull_meV_per_atom": 0, "magnetic_order": "none"}, "notes_on_the_results": {"notes": ["Aligned by the mean electrostatic potential, HSE06's valence-band top lies 0.56 eV below r²SCAN's, and its conduction-band bottom 0.11 eV above r²SCAN's, whose gap is 2.48 eV with the supercell's settings. Unless it is said below, a deep level stays put while those edges move, so its depth changes by that edge's shift.", "At a charge of +1, with two unpaired electrons and 84% of the atoms' spin on one Cr, it has 4 S at 2.23 Å, where Al had 4 S at 2.26 Å. At a charge of 0, with three unpaired electrons and 92% of the atoms' spin on one Cr, it has 4 S at 2.30 Å, where Al had 4 S at 2.26 Å. At a charge of −1, with four unpaired electrons and 96% of the atoms' spin on one Cr, it has 4 S at 2.34 to 2.40 Å, where Al had 4 S at 2.26 Å.", "At a charge of −1 the defect can capture a hole from the valence-band top, which frees 2.08 eV. The atoms then move, by 3.2 amu^½ Å in mass-weighted distance, and give 0.33 eV to phonons, so the emission peaks at 1.75 eV. Of that relaxation, 0.11 eV is the correction for the cell's size, mostly for the ions' polarisation beyond it. The motion and its forces are only those within the cell. By the forces that set off that motion, the phonons' mean energy is 38 meV, and so the Huang–Rhys factor is 8.6. That makes the band 0.27 eV wide at half its height in the cold, and 0.33 eV at 300 K. The two states' parabolas cross 2.3 eV up, which is the classical barrier to capture without light. Any error in HSE06's gap passes into these energies. Stiff modes rule the phonons' mean energy, so the Huang–Rhys factor is a lower bound. This isn't the light of a transition within Cr's own d or f shells, which wasn't calculated. In our tests in GaN, this method's emission peaks were 0.15 to 0.9 eV too low.", "These numbers aren't settled, and are only for information. With the Fermi level at the valence-band top, the formation energy came out at 0.73 eV at a charge of +2.", "With the Fermi level at the valence-band top, the formation energy is 14.12 eV at a charge of −3. By these runs that charge is never stable, and in a larger cell the defect may not keep it.", "The size correction reaches 1.8 eV, so the energy at a charge of +3 is less sure. Only the nearest neighbours are listed, so longer bonds may be left out. HSE06 often makes so wide a gap too narrow, by a few tenths of an eV or, in the widest, by over 2 eV, so levels may lie further from one edge or both than is given, and one just inside the true gap may be missed. The edges' error also passes into the formation energies of charged states, and of those with a shallow or localised carrier."]}, "run_times": {"this_property": ["Our DFT code, r²SCAN single point (8 atoms, 75 k-points): 3 s on 4 vCPUs (AMD EPYC).", "Our DFT code, HSE06 single point with band energies (8 atoms, 75 k-points, bands at 2 k-points): 19 s on 16 vCPUs (AMD EPYC).", "Our DFT code, r²SCAN single point with band energies (8 atoms, 5×5×5 k-mesh, bands at 4 k-points): 4 s on 4 vCPUs (AMD EPYC).", "Our DFT code, r²SCAN DFPT Γ-point phonons, permittivity and Born charges with their ground state (8 atoms, 5×5×5 k-mesh, 5×5×5 k-mesh for the density and further k-points of its own for the field's response): 40 s on 16 vCPUs (Intel Xeon).", "pydefect, finite-size charge corrections, 37 runs: 2 to 3 s each on 4 vCPUs (AMD EPYC), summing to 77 s.", "Its runs, timed or not, include those on the perfect crystal, and any on an element, but not those behind its hull of competing phases."]}}